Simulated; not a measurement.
{"formula": "TiPd2Cu", "space_group": "P4/mmm", "property": "plasma frequency and Fermi velocity", "method": {"name": "r²SCAN", "program": "The DFT code and BoltzTraP2 26.3.1", "known_error": "In our tests on 28 metals, its plasma frequencies missed the measured ones by 13% in the median and were mostly too high, most of all in the magnets Fe and FeSn, at 1.7 and 2.6 times the measured."}, "notes": ["BoltzTraP2 interpolated the bands from 784 irreducible k-points. The sums over the Fermi surface are at 300 K, without spin–orbit coupling. The plasma frequency is Drude's, unscreened. All electrons are taken to have one mean free path λ, which isn't calculated. Correlations that make electrons heavier are left out."], "caution": "The crystal's structure or ground state is in some doubt; see the notes after the results.", "structure": {"cell": {"a": 3.223, "c": 5.52}, "sites": [["Ti", "1a", 0, 0, 0], ["Pd", "2h", 0.5, 0.5, 0.2543], ["Cu", "1b", 0, 0, 0.5]], "relaxed_in": "r²SCAN", "starting_structure": "a calculated one from the Alexandria database"}, "values": {"plasma_frequency_eV": 4.16, "rms_fermi_velocity_1e5_m_per_s": 4.68, "resistivity_times_mean_free_path_1e-16_ohm_m2": 13.9, "lowest_plasma_frequency_eV": 3.67, "highest_plasma_frequency_eV": 4.38, "resistivity_times_mean_free_path_along_best_axis_1e-16_ohm_m2": 12.0, "resistivity_times_mean_free_path_along_worst_axis_1e-16_ohm_m2": 20.5}, "ground_state": {"method": "r²SCAN", "program": "dft", "energy_above_hull_meV_per_atom": 60, "magnetic_order": "none"}, "notes_on_the_results": {"notes": ["The plasma frequency is 4.38 eV in the ab plane and 3.67 along c, with a root mean square of 4.16. On their own k-mesh, these sums have 0.43 states per eV and atom at the Fermi level.", "The resistivity times λ is 12.0 × 10⁻¹⁶ Ω m² in the ab plane and 20.5 along c, with a harmonic mean of 13.9.", "The remaining notes are on the crystal's structure and ground state.", "The crystal lies 60 meV per atom above another structure of this formula, one from Alexandria in space group I4/mmm."]}, "run_times": {"this_property": ["r²SCAN single point with band energies, 5 runs (4 atoms, 720 k-points): from 7 s (bands at 320 k-points) to 11 s (bands at 315 k-points) on 4 vCPUs (Intel Xeon), summing to 45 s.", "BoltzTraP2, band interpolation and Boltzmann transport, 3 runs (4 atoms, 4 bands): from 3 s (315 irreducible k-points) to 5 s (784 irreducible k-points) on 4 vCPUs (AMD EPYC), summing to 12 s.", "Together these used 3.8 vCPU-minutes."]}}